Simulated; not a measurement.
{"formula": "Y2OI3", "space_group": "C2/m", "property": "orbital make-up of the electronic states", "method": {"name": "r²SCAN+rVV10, with Löwdin's projections of the states", "program": "our DFT code", "known_error": "In our tests on 61 crystals, our DFT code and VASP agreed within 0.05 eV on a centre and 1 point on a share nine times in ten, but another choice of orbitals often changes a share by 10 to 60% of itself, and typically moves a centre by 0.1 eV, or by 0.3 for an early metal's d and 0.7 for a metal's p."}, "notes": ["Our DFT code projects the states on free atoms' orbitals, made orthogonal by Löwdin's method, and our own script averages over energy, so counts and shares are approximate.", "A shell's centre is the mean energy of the middle 80% of its filled states, over all its element's atoms, and its marks are the means around their 10% and 90% points. Its count includes its share of the bonds, so a formally empty shell has one too.", "What a shell has below the lowest energy that is counted, as in the 2s bands of N, O and F, is left out, so its count can be short.", "Energies are from the valence-band top, and states are counted down to −12 eV. A shell may have gaps between its marks, so its centre is a mean and needn't be a level. Weight in a distant band can pull a mark far out, and the centre too.", "The shares of the highest filled and the lowest empty state are means over any states that are degenerate with them. Those within 0.3 eV can differ, since a flatter band nearby can outweigh that state.", "The rest of the states lies in shells that aren't named, such as most elements' outer s, or in no orbital, as between the atoms. Most metals' empty p shells aren't projected on, so their neighbours' counts and shares take in part of that weight.", "The d shell of Y is wide enough to take in part of the neighbours' states, so its weight in the filled states can be too high.", "These states are calculated without spin–orbit coupling, which would split I 5p."], "caution": "The crystal's structure or ground state is in some doubt; see the notes after the results.", "values": {"filled_shells": {"Y 4d": {"electrons_per_atom": 1.6, "centre_eV": -3.86, "lower_mark_eV": -6.0, "upper_mark_eV": -0.2}, "O 2p": {"electrons_per_atom": 4.9, "centre_eV": -5.64, "lower_mark_eV": -6.2, "upper_mark_eV": -4.2}, "I 5p": {"electrons_per_atom": 5.3, "centre_eV": -3.79, "lower_mark_eV": -5.1, "upper_mark_eV": -2.6}}, "shares_within_0.3_eV_of_the_valence_band_top_percent": {"Y 4d": 73, "O 2p": 8, "I 5p": 6, "the rest": 12}, "shares_within_0.3_eV_of_the_conduction_band_bottom_percent": {"Y 4d": 75, "I 5p": 17, "the rest": 7}, "shares_of_the_highest_filled_state_percent": {"Y 4d": 77, "O 2p": 9, "I 5p": 5, "the rest": 9}, "shares_of_the_lowest_empty_state_percent": {"Y 4d": 76, "I 5p": 16, "the rest": 8}}, "structure": {"cell": {"a": 18.897, "b": 4.033, "c": 10.915, "beta": 110.52}, "sites": [["Y", "4i", 0.0768, 0, 0.4668], ["Y", "4i", 0.4229, 0, 0.2556], ["O", "4i", 0.0466, 0, 0.6462], ["I", "4i", 0.1447, 0, 0.9682], ["I", "4i", 0.295, 0, 0.3677], ["I", "4i", 0.4175, 0, 0.7532]], "relaxed_in": "r²SCAN+rVV10", "starting_structure": "a calculated one from the Alexandria database"}, "ground_state": {"method": "r²SCAN+rVV10", "program": "our DFT code", "energy_above_hull_meV_per_atom": 42, "magnetic_order": "none"}, "notes_on_the_results": {"notes": ["The remaining notes are on the crystal's structure and ground state.", "At its size, the gap in r²SCAN+rVV10 is typically 20 to 40% too narrow, by our tests, and can be under half the real one."]}, "run_times": {"this_property": ["Our DFT code, r²SCAN+rVV10 single point with density of states (12 atoms, 192 k-points, 1,176-point k-mesh for the density of states): 2.8 min on 16 vCPUs (Intel Xeon)."]}}